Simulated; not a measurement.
{"property": "adsorption energy", "adsorbate": "HCOOH", "adsorbate_name": "formic acid", "adsorbate_formula": "CH2O2", "surface": "bare NiSi(010), in the setting Pnma, whose b is the shortest axis", "series": ["Adsorption of the carboxylic acids, RCOOH, on bare NiSi(010), in the setting Pnma, whose b is the shortest axis, changing the group R", "Adsorption of HCOOH on bare silicides and aluminides, changing the compound"], "definition": "The energy of the slab with one adsorbate, less those of the relaxed clean slab and the free adsorbate, so that a negative one means binding. It has no zero-point, thermal or spin–orbit term.", "method": "Plane-wave PAW DFT, with a dipole correction and Gaussian smearing of 0.2 eV, extrapolated to none. r²SCAN+rVV10 relaxed the slabs at a cutoff of 570 eV with a shifted 2×2 mesh, and their energies are single points with a shifted 3×3 mesh. rev-vdW-DF2 and vdW-DF2 each relaxed the lowest structure and its references again, with no search of its own (so a looser form may be lower in it) and with the slab scaled to its own lattice, at 510 eV (570 for vdW-DF2). The free adsorbate is in a box, at Γ with 0.01 eV of smearing. The DFT code's cutoffs are the middle of a smooth edge, and its single points have its search for lower electronic states. The slab's runs have no spin.", "slab": "The slab was cut from the bulk crystal, with 5 atomic layers. The lowest 2 are held at the bulk's places. Its cell has 40 Ni and 40 Si, and one adsorbate on one side, which is 0.89 per nm².", "search": "The learned potential PET-MAD with D3 and another learned potential proposed poses from 208 starts and 48 further moves. DFT took a few steps in 10 trials, and went on to relax 4. The search was for the whole molecule, and didn't look for its reactions, whose products may lie much lower. Starts were put in contact, so a barrier may lie between the gas and a structure here.", "known_errors": "This sort of face wasn't checked against measurements. On others r²SCAN+rVV10 mostly bound small adsorbates too strongly, with mean errors of 23% for atoms, radicals and CO on bare metals, 31% for other molecules there and 41% on bare conducting compounds. Against the RPA on its own structures, on Cu, Ru, Mo and TiN, r²SCAN+rVV10 bound molecules more strongly by 0.42 eV on average (44%, in 38 cases), and atoms and radicals by 0.45 eV (12%, in 17). rev-vdW-DF2 did so by 21% and 13%. In 70 random cases, two searches that were at least as thorough as this one differed by over 0.05 eV in five (by up to 1.2 eV, or about 50%), and in a sixth only one of them found a minimum with the molecule whole. So a lower structure is missed in a few per cent or more. In 25 cases, 1.3 to 2 times the area moved the energy by 0.02 eV on average (1%), and 0.19 at most. On ten metallic faces two more held layers moved CO's and O's energies by 0.06 eV on average (2%), and by 0.13 at most.", "notes": ["This five-layer slab takes a (1×2) distortion of up to 0.5 Å, which is calculated and not a measured one, and an adsorbate can change it.", "The energies here count from a higher, metastable form."], "adsorption_energy_eV": {"r²SCAN+rVV10": -1.95, "rev-vdW-DF2": -1.6, "vdW-DF2": -1.05}, "agreement": "The 3 functionals agree on the sign. They span 0.90 eV, or 46% of r²SCAN+rVV10's value.", "log10_of_the_desorption_rate_per_s": {"about": "Only an estimate, which takes the binding energy for the barrier. Its prefactor of 1e16 per second is assumed, and could be off by two or three powers of ten. Each 0.1 eV of error in the energy is about another, and r²SCAN+rVV10 mostly binds too strongly, so the true rate is probably higher, and may lie outside the range. A reaction may come first.", "150 °C": {"r²SCAN+rVV10": -7, "range_over_the_functionals": [-7, 3]}, "300 °C": {"r²SCAN+rVV10": -1, "range_over_the_functionals": [-1, 7]}}, "in_r²SCAN+rVV10": {"geometry": {"about": "A bond here is a distance within 0.4 Å of the sum of two covalent radii, or 0.3 Å with H.", "binding": "1 of its O is bonded to 1 Si of the surface; its C is bonded to 1 Si of the surface; 1 of its O is bonded to 1 Ni of the surface.", "bonds_to_the_surface": {"adsorbate O (which had bonds to 1 C) to surface Si": {"ang": [1.69], "bond_index_ICOBI": [0.7]}, "adsorbate C (which had bonds to 1 H and 2 O) to surface Si": {"ang": [1.98], "bond_index_ICOBI": [0.76]}, "adsorbate O (which had bonds to 1 C and 1 H) to surface Ni": {"ang": [2.08], "bond_index_ICOBI": [0.16]}}, "height_of_its_lowest_O_over_the_outermost_Ni_and_Si_ang": 1.55, "its_most_changed_bonds_free_and_adsorbed_ang": {"C–O": [[1.197, 1.389], [1.343, 1.47]], "C–H": [[1.098, 1.092]], "O–H": [[0.97, 0.969]]}, "largest_move_in_the_slab_but_for_H_ang": {"Si": 0.24}, "shortest_distance_to_its_periodic_images_ang": 7.99}, "parts_of_the_energy_eV": {"straining_the_slab": 0.28, "straining_the_adsorbate": 3.02, "joining_the_two_in_those_shapes": -5.25}, "rVV10's_term_within_the_whole_eV": -0.27, "bader_charges_e": {"net_on_the_adsorbate's_atoms": -1.45, "at_its_closest_bonds_before_and_after": {"adsorbate O (which had bonds to 1 C)": [-1.21, -1.42], "adsorbate C (which had bonds to 1 H and 2 O)": [1.7, 0.43], "surface Si": [0.27, 1.02], "adsorbate O (which had bonds to 1 C and 1 H)": [-1.15, -1.1]}}, "dipole_of_the_free_adsorbate_debye": 1.55, "work_function_clean_and_covered_eV": [4.81, 4.57], "d_band_centre_of_the_clean_site_from_the_fermi_level_eV": {"Ni": -1.97}, "vibrations": {"about": "Harmonic and unscaled. The slab is fixed but for atoms bonded to the adsorbate (unless 6.5 or more times as heavy as their partner), so some modes are partly the slab's. The zero-point change is with all of it fixed. The adsorbed list has only modes with over 12% of their kinetic energy on the adsorbate. Modes against the surface are rough, and those under 100 cm⁻¹ aren't listed.", "free_per_cm": [3706, 3030, 1809, 1400, 1300, 1117, 1044, 693, 631], "adsorbed_per_cm": [3689, 3043, 1333, 1264, 1187, 1007, 859, 699, 639, 521, 424, 394, 373, 303, 274, 250, 212, 184, 153, 131, 121], "change_of_zero_point_energy_on_adsorption_eV": 0.04}, "other_relaxed_structures": [{"binding": "1 of its O is bonded to 1 Si of the surface; its C is bonded to 1 Si of the surface; 1 of its O is bonded to 1 Ni of the surface. Within the slab 2 Ni–Si bonds opened.", "closest_bonds": ["adsorbate O (which had bonds to 1 C) to surface Si, 1.70 Å", "adsorbate C (which had bonds to 1 H and 2 O) to surface Si, 2.00 Å"], "energy_from_the_same_zero_eV": -1.93}, {"binding": "1 of its O is bonded to 1 Si of the surface; its C is bonded to 1 Si of the surface.", "closest_bonds": ["adsorbate O (which had bonds to 1 C) to surface Si, 1.66 Å", "adsorbate C (which had bonds to 1 H and 2 O) to surface Si, 1.99 Å"], "energy_from_the_same_zero_eV": -1.72}], "structure": {"about": "In Å, from the slab's nearest atom, with z along the outward normal.", "cell_ang": [[10.179, 0.0, 0.0], [0.0, 11.095, 0.0], [0.0, 0.0, 24.0]], "adsorbate": ["O 0.67 -2.95 1.81", "C 1.48 -1.74 1.59", "O 0.62 -0.66 1.42", "H -0.20 -2.67 2.15", "H 2.07 -1.57 2.48"], "nearest_atoms_of_the_slab": ["Si 0.00 0.00 0.00", "Si 2.35 -2.37 -0.08", "Ni 0.71 -4.00 0.01", "Ni 0.87 -1.48 -1.67", "Si -2.62 -2.48 -0.11", "Ni 0.75 2.28 -0.22", "Ni -1.77 -4.63 -0.21", "Si 1.74 0.73 -1.60", "Ni -1.74 1.46 -0.15", "Si -0.69 -3.13 -1.57", "Ni 3.29 -4.52 -0.25", "Ni -1.65 -0.91 -1.47", "Ni 3.28 1.50 -0.16", "Ni 3.39 -0.85 -1.55", "Si -0.04 -6.21 -0.12"]}}, "as_the_other_functionals_relaxed_it": {"rev-vdW-DF2": {"lattice_longer_by_percent": 0.9, "bond_from_its_O_to_Si_ang": 1.7, "clean_slab's_largest_move_from_r²SCAN+rVV10's_scaled_one_ang": 0.5}, "vdW-DF2": {"lattice_longer_by_percent": 4.0, "bond_from_its_O_to_Si_ang": 1.71, "clean_slab's_largest_move_from_r²SCAN+rVV10's_scaled_one_ang": 0.5}}, "orbital_levels_from_the_vacuum_eV": {"about": "An empty level within 1.2 eV of the vacuum is left out.", "r²SCAN+rVV10": {"free_adsorbate": {"highest_filled": -7.23}}}, "runs_below": "They are those on the slab with its adsorbate, and any that ran out of memory. The references' had like inputs, and are left out with their warnings. The first steps were stopped after six on purpose, which the DFT code can call a failure.", "run_times": ["relaxations with a learned potential, and not DFT (85 atoms): 32 s on one shared H100.", "search for poses with the learned potential PET-MAD-S 1.6.0 and D3 (85 atoms): 748 s on 16 vCPUs (AMD EPYC).", "r²SCAN+rVV10 first steps from several poses in the DFT code, 3 runs (85 atoms): 288 to 552 s each on 8 vCPUs (AMD EPYC).", "r²SCAN+rVV10 relaxation (85 atoms): 126 s on 8 vCPUs (AMD EPYC).", "r²SCAN+rVV10 forces at displaced structures, for vibrations, in the DFT code, 2 runs (85 atoms): 2,800 to 3,060 s each on 8 vCPUs (AMD EPYC).", "r²SCAN+rVV10 single point, 4 runs (85 atoms): 371 to 801 s each on 8 vCPUs (AMD EPYC).", "rev-vdW-DF2 relaxation (85 atoms): 182 s on 8 vCPUs (AMD EPYC).", "rev-vdW-DF2 single point (85 atoms): 112 s on 8 vCPUs (AMD EPYC).", "vdW-DF2 relaxation (85 atoms): 249 s on 8 vCPUs (AMD EPYC).", "vdW-DF2 single point (85 atoms): 132 s on 8 vCPUs (AMD EPYC)."]}